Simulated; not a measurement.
{"formula": "CsLaCo2Br8", "space_group": "R-3", "property": "refractive index and optical absorption", "method": {"name": "r²SCAN+U+rVV10 by independent particles, moved to HSE06's gap, without excitons, local fields, phonons or spin–orbit coupling", "program": "dft", "known_error": "We have no test on magnets, and in our tests on 54 other crystals with direct gaps over 1.2 eV, it missed the refractive index measured below the gap by 3% on average."}, "notes": ["The onsets share the error of HSE06's gap. In our tests on 44 magnetic insulators of 3d metals, HSE06 missed the measured gap, mostly an edge of absorption, by 0.7 eV on average, and was usually too wide.", "Coordinates of k are in the reciprocal axes of the conventional cell.", "The remaining notes are on the crystal's structure and ground state.", "In our tests on five chlorides and bromides, the gap in r²SCAN with a U was up to 1.5 eV too narrow.", "r²SCAN+U+rVV10 can choose the wrong magnetic order, or give one to a crystal that really has none."], "caution": "The crystal's structure or ground state is in some doubt; see the notes after the results.", "values": {"refractive_index_at_long_wavelengths": 1.84, "electronic_permittivity": 3.39, "refractive_index_at_589_nm": 1.89, "refractive_index_at_589_nm_by_polarisation": {"across c": 1.87, "along c": 1.91}, "birefringence_at_long_wavelengths": 0.029, "birefringence_at_589_nm": 0.037, "abbe_number": 26, "onset_of_direct_absorption_at_1_per_μm_eV": 3.94, "onset_above_band_gap_eV": 0.23, "onset_of_direct_absorption_at_10_per_μm_eV": 4.68, "direct_absorption_at_589_nm_per_μm": 0, "efficiency_of_an_ideal_solar_cell_0.5_μm_thick_by_direct_absorption_percent": 0.1}, "structure": {"cell": {"a": 6.853, "c": 29.368}, "sites": [["Cs", "3a", 0, 0, 0], ["La", "3b", 0, 0, 0.5], ["Co", "6c", 0, 0, 0.2534], ["Br", "6c", 0, 0, 0.3331], ["Br", "18f", -0.0119, 0.3449, 0.442]], "relaxed_in": "r²SCAN+U+rVV10 (U = 2.3 eV on Co)", "starting_structure": "a calculated one from the Alexandria database"}, "ground_state": {"method": "r²SCAN+U+rVV10", "program": "dft", "energy_above_hull_meV_per_atom": 75, "magnetic_order": "antiferromagnetic", "kind_of_order_is_decided_in_this_method": false}, "notes_on_the_results": {"notes": ["Every transition is moved up by 1.02 eV, which makes the least direct gap 3.74 eV, as in HSE06. The band gap in HSE06 is 3.71 eV, and without phonons nothing is absorbed between the two.", "The transition across r²SCAN+U+rVV10's least direct gap, at a point near k = (0.67, −0.36, 0.51), is forbidden or nearly so: its Kane energy 2|p|²/m is under 0.01 eV. The first transition at that point whose mean Kane energy is 1 eV or more lies 2.66 eV higher.", "The polarisations' onsets lie close together: their spread, from where one reaches 1 per μm to where all do, is 0.07 eV.", "Up to 11 eV, the mean ε₂, smoothed by 0.1 eV, has peaks of 2.7 at 6.3 eV, 4.0 at 7.8 eV and 4.0 at 9.4 eV.", "In a magnet one shift for all transitions is crude, and those within an ion's own shell, which colour many such crystals, are missing. r²SCAN+U+rVV10 misplaces the f levels of La, so the transitions from or to them are unreliable.", "The remaining notes are on the crystal's structure and ground state.", "The magnetic order is undecided, since the lowest states are too close to rank with confidence.", "The gap depends on the order: in r²SCAN+U+rVV10 and on the same k-points, another state, with a net moment of 6.0 μB per formula unit, has a gap that is 0.08 eV narrower."]}, "run_times": {"this_property": ["HSE06 single point with band energies (12 atoms, 25 k-points, bands at 5 k-points, spin-polarised): 57 s on 16 vCPUs (Intel Xeon).", "r²SCAN+U+rVV10 single point with independent-particle optics (12 atoms, 108 k-points, 146 bands, k·p interpolation between the k-points, spin-polarised): 74 s on 16 vCPUs (Intel Xeon).", "r²SCAN+U+rVV10 single point with independent-particle optics (12 atoms, 108 k-points, 1 k-point for the optics, 51 empty bands, spin-polarised): 78 s on 16 vCPUs (Intel Xeon).", "Together these used 56 vCPU-minutes."]}}